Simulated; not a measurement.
{"formula": "BaScAs", "space_group": "P4/nmm", "property": "plasma frequency and Fermi velocity", "method": {"name": "r²SCAN+rVV10", "program": "The DFT code and BoltzTraP2 26.3.1", "known_error": "In our tests on 28 metals, its plasma frequencies missed the measured ones by 13% in the median and were mostly too high, most of all in the magnets Fe and FeSn, at 1.7 and 2.6 times the measured."}, "notes": ["BoltzTraP2 interpolated the bands from 660 irreducible k-points. The sums over the Fermi surface are at 300 K, without spin–orbit coupling. The plasma frequency is Drude's, unscreened. All electrons are taken to have one mean free path λ, which isn't calculated. Correlations that make electrons heavier are left out.", "These are the figures of the magnetic order that is given, and can change much with that order.", "The remaining notes are on the crystal's structure and ground state.", "r²SCAN+rVV10 can give a metal moments that are too large, or that the real one lacks, and can choose the wrong order."], "structure": {"origin_choice": 2, "cell": {"a": 4.342, "c": 10.506}, "sites": [["Ba", "2c", 0.25, 0.25, 0.3081], ["Sc", "2a", 0.75, 0.25, 0], ["As", "2c", 0.25, 0.25, 0.8338]], "relaxed_in": "r²SCAN+rVV10", "starting_structure": "a calculated one from the Alexandria database"}, "values": {"plasma_frequency_eV": 2.19, "rms_fermi_velocity_1e5_m_per_s": 2.88, "resistivity_times_mean_free_path_1e-16_ohm_m2": 32.0, "lowest_plasma_frequency_eV": 1.87, "highest_plasma_frequency_eV": 2.33, "resistivity_times_mean_free_path_along_best_axis_1e-16_ohm_m2": 27.8, "resistivity_times_mean_free_path_along_worst_axis_1e-16_ohm_m2": 45.9, "spin_polarisation_of_current_percent": 14}, "ground_state": {"method": "r²SCAN+rVV10", "program": "dft", "energy_above_hull_meV_per_atom": 27, "magnetic_order": "ferromagnetic"}, "notes_on_the_results": {"notes": ["The plasma frequency is 2.33 eV in the ab plane and 1.87 along c, with a root mean square of 2.19.", "The resistivity times λ is 27.8 × 10⁻¹⁶ Ω m² in the ab plane and 45.9 along c, with a harmonic mean of 32.0.", "The mean plasma frequency is 1.65 eV for the majority spin and 1.44 eV for the minority spin, which add in squares. In these sums the two spins have 0.43 and 0.30 states per eV and atom, with root-mean-square velocities of 2.83 and 2.94 × 10⁵ m/s. With one relaxation time, the current's spin polarisation is 14%, in favour of the majority spin."]}, "run_times": {"this_property": ["r²SCAN+rVV10 single point with band energies, 7 runs (6 atoms, 512 k-points, spin-polarised): from 19 s (bands at 50 k-points) to 34 s (bands at 320 k-points) on 16 vCPUs (AMD EPYC), summing to 3.1 min.", "BoltzTraP2, band interpolation and Boltzmann transport, 4 runs (6 atoms, 10 bands): from 3 s (50 irreducible k-points) to 5 s (660 irreducible k-points) on 4 vCPUs (AMD EPYC), summing to 15 s.", "Together these used 50 vCPU-minutes."]}}